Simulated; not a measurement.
{"formula": "KBa2NpO5", "space_group": "Immm", "property": "magnetic ground state among collinear orders", "method": {"name": "r²SCAN", "program": "dft", "known_error": "On compounds of Ce, Yb and the actinides in our tests, it told rightly whether a magnet has a net moment or is an antiferromagnet in 29 of 41, and gave moments to 30 of 43 that have no magnetic order."}, "notes": ["The moments are spins alone, and a site's is that within a sphere whose radius is about 0.4 of its atom's shortest bond.", "A label such as O2 counts that element's sites, in the structure's order.", "The values with spin–orbit coupling rest on a further run, with no atom moved and the spins started along c. All the others leave it out. A small change in an actinide's spin doesn't show that the coupling matters little.", "A partly filled 5f shell has several states in r²SCAN, and a calculation can end in one that is up to 0.1 eV per atom above the lowest, with another gap and another ranking of the magnetic orders.", "The moments on neptunium are the spins alone, without the orbital moment, which opposes the spin and is usually as large or larger. The real moments on neptunium, and their order, may be quite different, or they may vanish.", "r²SCAN puts the filled 5f levels of neptunium too high and the empty ones too low, so the real gap may be much wider than r²SCAN's, as it was by 1.5 to 2 eV in our tests of three dioxides.", "With spin–orbit coupling a gap in r²SCAN is usually too narrow, so it needn't be nearer the real one than the gap without."], "caution": "Some of these results are doubtful; see the notes after them.", "values": {"magnetic_order": "antiferromagnetic", "kind_of_order_is_decided_in_this_method": true, "net_moment_μB_per_formula_unit": 0.0, "site_moments_μB": {"Np": [1.82, -1.82], "O2": [0.05, -0.05]}, "with_spin_orbit": {"sizes_of_spin_moments_μB": {"Np": 1.7}}, "without_it_on_the_same_k_points": {"sizes_of_spin_moments_μB": {"Np": 1.82}}}, "structure": {"cell": {"a": 4.401, "b": 6.484, "c": 12.344}, "sites": [["K", "2a", 0, 0, 0], ["Ba", "4j", 0.5, 0, 0.2772], ["Np", "2c", 0.5, 0.5, 0], ["O", "2d", 0.5, 0, 0.5], ["O", "8l", 0, 0.2175, 0.371]], "relaxed_in": "r²SCAN", "starting_structure": "a calculated one from the Alexandria database"}, "ground_state": {"method": "r²SCAN", "program": "dft", "energy_above_hull_meV_per_atom": 41}, "notes_on_the_results": {"notes": ["By their coarse meshes of k-points, the list's energies can be several meV off.", "Spins are opposed in half of the Np–Np pairs at 4.40 Å. The pairs that O bridges at over 140° are Np–O–Np at 4.40 Å (180°), half opposed.", "This is the lowest state found from ten collinear starts. The list's distances and energies, per Np, are from rougher runs with fewer k-points, on the structure relaxed from parallel spins. With the full k-points, and relaxed only where that promised a gain, this state lies 2.9 meV per Np below parallel spins. Relaxing this order promised next to no gain, so its structure is the one to which the parallel start relaxed. The list leaves out further states, from −0.1 up.", "The ground state's band edges weren't searched for again with spin–orbit coupling, so its gap with that may be too wide."]}}